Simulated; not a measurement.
{"formula": "Li4TaN3", "space_group": "Ibca", "property": "dielectric response", "method": {"name": "r²SCAN perturbation theory, at 0 K", "program": "dft", "known_error": "In our tests against measurements, in r²SCAN, electronic permittivities under 5, in transition metals' compounds, were typically 10% off (4 crystals), and static ones under 20 were 4% off (85, mostly measured at room temperature)."}, "notes": ["The indices and the reflectance, at normal incidence, hold well below the gap and above the vibrations, and the polarisability is by Clausius and Mossotti's relation. A single permittivity is a mean over directions, and the single index and the reflectance follow from the mean electronic permittivity. The principal indices are listed lowest first, and the birefringence is their spread.", "Tensors have x along a and y in the plane of a and b, and a Born tensor is that of the atom at its site's listed position, with a row for each direction of the field. An element's sites are numbered in the structure's order.", "The listed frequencies are harmonic, at Γ and transverse, with each degenerate set given once. Stability away from Γ wasn't calculated.", "The values leave out spin–orbit coupling.", "The remaining notes are on the crystal's structure and ground state.", "The gap in r²SCAN is typically 20 to 30% too narrow, by our tests."], "caution": "Some of these results are doubtful; see the notes after them.", "values": {"static_permittivity": 9.97, "electronic_permittivity": 4.79, "ionic_permittivity": 5.18, "refractive_index": 2.19, "principal_refractive_indices": [2.154, 2.163, 2.248], "birefringence": 0.093, "reflectance_below_the_gap": 0.139, "electronic_polarisability_Å3_per_formula_unit": 11.1, "static_permittivity_tensor": [[9.16, 0, 0], [0, 10.0, 0], [0, 0, 10.7]], "electronic_permittivity_tensor": [[4.64, 0, 0], [0, 4.68, 0], [0, 0, 5.05]], "born_charges_e": [{"site": "Li1", "mean": 1.17, "tensor": [[0.89, 0, 0], [0, 1.26, 0.01], [0, 0.01, 1.37]]}, {"site": "Li2", "mean": 0.96, "tensor": [[0.96, -0.28, 0], [0, 0.53, 0], [0, 0, 1.38]]}, {"site": "Li3", "mean": 0.94, "tensor": [[0.9, -0.08, 0.16], [0.01, 1.27, -0.01], [-0.01, 0.03, 0.65]]}, {"site": "Ta", "mean": 3.1, "tensor": [[3.17, -0.69, 0], [0.3, 2.74, 0], [0, 0, 3.39]]}, {"site": "N1", "mean": -2.45, "tensor": [[-2.91, 0, -1.46], [0, -2.06, 0], [-1.4, 0, -2.38]]}, {"site": "N2", "mean": -2.33, "tensor": [[-1.96, 0.3, 0.42], [0.59, -2.51, -0.76], [0.63, -0.73, -2.53]]}], "infrared_active_frequencies_cm-1": [147, 154, 199, 215, 229, 248, 255, 262, 265, 271, 296, 330, 360, 361, 368, 370, 376, 408, 413, 425, 455, 459, 463, 501, 503, 525, 531, 560, 584, 594, 616, 713, 732, 829, 857], "permittivity_that_each_adds": [0.07, 0.11, 0.43, 0.17, 0.01, 0.12, 0.05, 0.01, 0.0, 0.03, 0.0, 0.01, 0.05, 0.23, 0.15, 0.17, 0.12, 0.32, 0.09, 0.15, 0.0, 0.0, 0.31, 0.36, 0.42, 0.18, 0.22, 0.01, 0.18, 0.07, 0.43, 0.3, 0.28, 0.09, 0.02], "other_optical_frequencies_cm-1": [99, 114, 120, 133, 144, 145, 170, 240, 244, 256, 268, 301, 302, 321, 326, 333, 349, 351, 354, 359, 365, 368, 381, 390, 390, 401, 404, 431, 437, 438, 439, 443, 448, 452, 459, 483, 486, 488, 505, 516, 516, 531, 540, 553, 558, 579, 592, 600, 610, 612, 620, 622, 694, 732, 744, 862, 862, 865], "highest_polar_longitudinal_frequency_cm-1": 876}, "structure": {"cell": {"a": 4.886, "b": 9.678, "c": 14.094}, "sites": [["Li", "8c", 0.093, 0, 0.25], ["Li", "8e", 0, 0.25, 0.2257], ["Li", "16f", 0.0239, 0.0354, 0.0854], ["Ta", "8e", 0, 0.25, 0.419], ["N", "8d", 0.25, 0.3659, 0], ["N", "16f", 0.1819, 0.1246, 0.8364]], "relaxed_in": "r²SCAN", "starting_structure": "a measured one from the Crystallography Open Database"}, "ground_state": {"method": "r²SCAN", "program": "dft", "energy_above_hull_meV_per_atom": 0, "magnetic_order": "none"}, "notes_on_the_results": {"notes": ["The k-mesh may be coarse for the vibrations. It wasn't refined further, since a small error in their forces would change the static permittivity by under 4%.", "Of the 5.18 that the ions add to the mean permittivity, 0.43 comes from the vibration at 616 cm⁻¹ (kinetic energy 90% N), 0.43 from that at 199 cm⁻¹ (85% Li and 14% N) and 0.42 from that at 503 cm⁻¹ (50% Li and 48% N). The lowest vibration that adds 0.1 or more is at 154 cm⁻¹ (76% Ta, 13% Li and 12% N), and adds 0.11. The polar vibrations' mean frequency, weighted by what each adds and taken over inverse squares, is 355 cm⁻¹. That leaves out those under 154 cm⁻¹, which together add only 0.07.", "The lowest optical vibration's kinetic energy is 88% Ta, and the highest one's 95% N.", "The structure's symmetry forbids piezoelectricity."]}, "run_times": {"this_property": ["r²SCAN DFPT Γ-point phonons, permittivity and Born charges with their ground state (32 atoms, 45 k-points, further k-points of its own for the field's response): 1.7 min on 16 vCPUs (Intel Xeon)."]}}